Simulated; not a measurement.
{"formula": "LaIn3", "space_group": "Pm-3m", "property": "relaxed structure and ground state", "method": {"name": "PBE+D3", "program": "dft", "in_general": "The crystal is relaxed with density functional theory in a plane-wave PAW code, using PBE+D3, with spin. That is PBE, a GGA functional, with the D3(BJ) correction for dispersion forces. DFT starts from a learned potential's guess (PET-MAD or PET-OMat) where that lies near the starting structure, and from the starting structure too where the guess goes far. A few collinear magnetic orders are tried wherever a moment survives, and the relaxation keeps the starting symmetry unless such an order lowers it. All this is at 0 K, for perfectly ordered crystals, without zero-point energy, spin–orbit coupling or a Hubbard U."}, "structure": {"cell": {"a": 4.725}, "sites": [["La", "1a", 0, 0, 0], ["In", "3c", 0, 0.5, 0.5]], "relaxed_in": "PBE+D3", "starting_structure": "a calculated one from the Materials Project", "before_relaxation": {"space_group": "Pm-3m", "cell": {"a": 4.774}, "sites": [["La", "1a", 0, 0, 0], ["In", "3c", 0, 0.5, 0.5]]}}, "values": {"volume_Å3_per_atom": 26.37, "density_g_per_cm3": 7.61, "formation_energy_eV_per_atom": -0.515, "band_gap_eV": 0.0, "magnetic_order": "none"}, "notes_on_the_results": {"notes": ["Relaxed LaIn₃: space group Pm-3m, 4 atoms in the primitive cell, 26.37 Å³ per atom, 7.61 g/cm³", "Neighbours: La has 12 In at 3.34 Å [cuboctahedron]. In has 4 La at 3.34 Å and 8 In at 3.34 Å [cuboctahedron].", "Formation energy: −0.515 eV per atom, from double hcp La (space group P6_3/mmc) and fcc In (space group Fm-3m, not its usual form).", "Magnetism: no moments. No lower state came from starting with parallel or opposed spins.", "Band gap (PBE+D3): none, so it is a metal. The density of states at the Fermi level, averaged over about 0.1 eV, is 0.60 per eV per atom."]}, "run_times": {"this_calculation": ["PBE+D3 single point, 8 runs: from 3 s (4 atoms, 500 k-points, spin-polarised, light settings) to 8 s (8 atoms, 250 k-points, spin-polarised, light settings) on 4 vCPUs, summing to 42 s.", "PBE+D3 relaxation, 2 runs (4 atoms, 4 steps): 8 s (500 k-points) and 11 s (2,048 k-points) on 4 vCPUs (Intel Xeon).", "PBE+D3 single point with band energies (4 atoms, 500 k-points, bands at 85 k-points): 4 s on 4 vCPUs (AMD EPYC).", "s-dftd3, D3 dispersion energies at several volumes (4 atoms): 1 s on 4 vCPUs (Intel Xeon).", "Together these used 4.4 vCPU-minutes."]}}